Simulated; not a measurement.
{"formula": "Nb4C3S", "space_group": "P6_3/mmc", "property": "optical response and colour of a metal", "method": {"name": "r²SCAN", "program": "dft", "known_error": "In our tests on 21 metals, its reflectance near 633 nm missed the measured one by 4 percentage points in the median, but by 19 to 28 in copper, TiN and AuAl₂, and in an earlier test by 38 in VN."}, "notes": ["The spectrum is that of independent particles, without local fields or spin–orbit coupling. The free electrons' damping isn't calculated, but taken as 0.1 eV. The transitions between bands are smeared by 0.1 eV, and their lifetimes, which would smooth peaks and dips, are left out.", "A reflectance is a flat surface's at normal incidence, and the colour is that of its mirror reflection in daylight. They and ε are means over polarisations. The film is free-standing and has that mean ε, and the sunlight is AM1.5G. The sphere is far smaller than the wavelength, and a value for a range is a mean over photon energy.", "The lowest plasmon is taken as the first energy at which ε₁ rises through zero with an ε₂ under 2, or under 5 if that zero is sharp. The strongest peak of energy loss can lie far higher. Over 8 eV ε₁ often grazes zero, so the plasmon can be many eV wide, and another zero could have counted. Its energy hasn't been tested against measurement."], "structure": {"cell": {"a": 3.209, "c": 22.271}, "sites": [["Nb", "4e", 0, 0, 0.1679], ["Nb", "4f", "1/3", "2/3", 0.0597], ["C", "2a", 0, 0, 0], ["C", "4f", "1/3", "2/3", 0.6158], ["S", "2c", "1/3", "2/3", 0.25]], "relaxed_in": "r²SCAN", "starting_structure": "a calculated one from the Open Quantum Materials Database"}, "values": {"unscreened_plasma_energy_of_free_electrons_eV": 4.49, "least_unscreened_plasma_energy_over_polarisations_eV": 3.02, "polarisation_of_plasmon_and_onset": "across c", "lowest_plasmon_eV": 23.14, "interband_onset_eV": null, "reflectance_percent": {"450 nm": 52, "550 nm": 66, "633 nm": 65, "650 nm": 65}, "permittivity_at_633_nm": {"ε1": -8.1, "ε2": 29}, "interband_ε2": {"0.5 eV": 42, "0.75 eV": 44, "1 eV": 36, "1.25 eV": 44, "1.5 eV": 40, "2 eV": 28, "3 eV": 11, "5 eV": 10}, "plasmonic_quality_−ε1/ε2_at_633_nm": 0.28, "colour_CIELAB": {"L*": 84, "a*": -5, "b*": 10, "C*": 11}, "sunlight_absorbed_by_an_opaque_piece_percent": 37, "daylight_through_a_10_nm_film_percent": 18, "width_of_hyperbolic_range_eV": 0.0, "absorption_of_a_small_sphere_in_water_um2_per_um3": {"400 to 700 nm": 16, "700 to 1350 nm": 3.5}, "mean_interband_ε2_from_800_to_2500_nm": 41}, "ground_state": {"method": "r²SCAN", "program": "dft", "energy_above_hull_meV_per_atom": 36, "magnetic_order": "none"}, "notes_on_the_results": {"notes": ["The free electrons' plasma energy is 4.49 eV (5.1 across c and 3.0 along c). The plasmon is given for light polarised across c, where the crystal conducts best. That polarisation's ε₁ first rises through zero at 0.89 eV, but with an ε₂ of 29 that is too damped to count as a plasmon. The lowest zero that is sharp, or has little loss, is the plasmon at 23.14 eV.", "Up to 8 eV, the mean ε₂ of the transitions between bands has a local peak of 12 at 4.4 eV. For light polarised across c, the ε₂ of the transitions between bands is already over 1 at 0.3 eV, the lowest energy that is looked at, so no onset is given. A clear window, in which it stays under 1 just above the plasmon, is looked for only where the plasmon lies under 5 eV.", "At 633 nm, depending on the polarisation, it reflects 64% across c and 66% along c, a contrast of 2 points.", "The absorption of a small sphere of it in water has no strong, clear peak between 0.5 and 5 eV, but rises to 46 μm² per μm³ by 5 eV. The sphere's plasmon needs ε₁ near −3.5 and a small ε₂.", "From 0.46 eV to 0.79 eV, ε₁ is negative for one polarisation and positive for another, and that is the widest of several such stretches. But to count as hyperbolic it has to be larger in size than ε₂ in both, and no such range is 0.05 eV wide. Within that stretch it comes nearest at 0.58 eV, where ε is −57 + 39i across c and 31 + 71i along c."]}, "run_times": {"this_property": ["r²SCAN single point with independent-particle optics (16 atoms, 392 k-points, 179 bands, k·p interpolation between the k-points): 2.1 min on 4 vCPUs (AMD EPYC)."]}}